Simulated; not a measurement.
{"subject": "InP with S on 3.12% of the P sites (6.1×10²⁰ cm⁻³)", "series": ["Dopants on 3.12% of the P sites of InP (6.1×10²⁰ cm⁻³)", "S on P in InP"], "host": {"name": "InP", "space_group": "F-43m", "conventional_vectors_ang": {"a": [5.886, 0.0, 0.0], "b": [0.0, 5.886, 0.0], "c": [0.0, 0.0, 5.886]}, "about": "Its lattice was relaxed beforehand in our DFT code, with r²SCAN+rVV10.", "conduction_edge_at": "Γ", "valence_edge_at": "Γ"}, "cell": {"about": "One neutral dopant in a periodic cell with the undoped lattice, so the dopants form an ordered array, all of them substitutional, with no pairs, clusters or compensating defects. It doesn't show whether so much can be dissolved, or how much of it would be active in a real sample. In particular, one neutral dopant can't form a negative DX centre by taking another's electron.", "formula": "In32P31S", "nearest_dopants_apart_ang": 11.8, "vectors_ang": [[11.771, 0.0, 0.0], [0.0, 11.771, 0.0], [0.0, 0.0, 11.771]]}, "structure": {"method": "r²SCAN in VASP 6.6.1 (our patched build), on a k-mesh of 3×3×3, through Γ, with our own optimiser. PBEsol first relaxed 6 starts with no symmetry in a cell of 64 atoms: the dopant on its site, with its neighbours moved out or in, with a bond broken in either of two ways, and shaken. r²SCAN then relaxed the lowest few there, each with the symmetry that it nearly had, and the best once more with no symmetry and a bond stretched. A form with less symmetry is taken only if it's lower by about 0.03 eV. In r²SCAN, a dopant whose valence differs from the replaced atom's began with a moment, and unless one is given lost it, or was lower without it. A hybrid's own relaxation, which wasn't run, might trap a carrier that this leaves free.", "site": "P site, beside 4 In", "point_group": "-43m", "keeps_the_site's_symmetry": true, "dopant's_move_ang": 0.0, "bonds_ang": ["In 2.627", "In 2.627", "In 2.627", "In 2.627"], "the_replaced_atom's_bonds_ang": ["In 2.549", "In 2.549", "In 2.549", "In 2.549"], "atoms_near_the_dopant_ang": ["S 0.000 0.000 0.000", "In -1.517 -1.517 -1.517", "In -1.517 1.517 1.517", "In 1.517 -1.517 1.517", "In 1.517 1.517 -1.517", "P 0.013 2.943 2.943", "P -0.013 2.943 -2.942", "P -0.013 -2.942 2.943", "P 0.013 -2.942 -2.942", "P 2.943 0.013 2.943", "P 2.943 -0.013 -2.942", "P 2.943 2.943 0.013", "P 2.943 -2.942 -0.013", "P -2.942 -0.013 2.943", "P -2.942 0.013 -2.942", "P -2.942 2.943 -0.013", "P -2.942 -2.942 0.013"]}, "lattice_strain": {"method": "r²SCAN in VASP 6.6.1 (our patched build): the doped cell's stress, less the undoped cell's and corrected for the plane waves' cutoff and the forces left on its atoms, over the host's stiffness. This is the strain that would free the cell, to first order, averaged over the dopant's orientations. It includes the free carriers' own effect. The bands below are at the undoped lattice, and the gap's further change is the undoped host's under this strain, in r²SCAN.", "known_error": "Against measured lattices, for 17 dopants in Si, Ge, diamond, GaAs, GaSb and two oxides, the median error in the strain over the dopants' density was 0.25 Å³, or 9%, with every sign right, which passed our check. In those oxides, Nb's in SrTiO₃ was 1% too large, and Sn's in In₂O₃ 37% too small. It has no layered host. ", "mean_linear_strain_percent": 0.192, "linear_strain_over_the_dopants'_density_ang3": 3.13, "gap's_further_change_eV": -0.034}, "bands": {"method": "Each method is a self-consistent run in VASP 6.6.1 (our patched build) on the structure above, with a Gaussian smearing of 0.08 eV and no spin–orbit coupling. Our own script unfolds its orbitals by projecting them on the host's Bloch states. A doped cell's band edge is where most of the weight of the host's edge state has gone, so the dopant's own states may lie in the gap beyond it. Where the dopant splits degenerate states, an edge or valley is the mean of those that fold onto one k-point of the cell. Changes are from the same cell with no dopant, and an edge's own shift is against the mean potential at the cores of the host's atoms beyond the dopant's neighbours. A share on an atom is that of the weight within all the atoms' spheres. Carriers count as free where over half of their orbital (or 35%, if that gives a whole number of them) lies on the host's few states nearest the edge, or nearly all on its nearest dozen, and the edge itself holds some. Two filled orbitals that share one such state evenly count as one. The plane waves reach 330 eV, with the PAW files In_d_GW, P_GW and S_GW. The undoped host's Fermi surface for that many carriers comes from fine k-meshes of its primitive cell, in the same method, at 0 K, and gives the rigid bands' values. The unfolded band's shift and slope at 4 pairs of k-points then give the values with the dopant, and those with the same carriers in a uniform background in its place. Those points lie away from the array's Bragg planes, on HSE06's surface for the nearest of 0.5, 1, 2 or 3 carriers in the cell. An ordered array also slows an orbital just by mixing in the host's states that it folds nearby, as a random alloy wouldn't. So the slope is divided by that which the same mixture of up to 14 of the nearest would have in the rigid bands. The Fermi level and the edges keep the array's repulsion between those states, except among nearly level ones, whose mean is taken. The optical mass is ne²/ε₀ωp², with ωp unscreened, so a measured plasma edge lies lower by about √ε∞. It has no enhancement by phonons. None of these functionals has the carriers' dynamical screening, which narrows a real doped crystal's gap, and only the hybrid has part of their exchange. The absorption edge is the lowest vertical transition that the carriers don't block, whether or not it's allowed, with no excitons or band tails. The band that holds no carriers is taken to shift as its edge does. The array folds host states near the conduction edge onto each other, and the dopant's self-consistent potential mixes them. The scattering potential is the root-mean-square matrix element between those that first become nearly level, about 0.90 eV from the edge and 0.93 Å⁻¹ apart, times the cell's volume. Where a second band is nearly level at the same wavevector, the mean includes the element with it too, which may be zero by symmetry. In the Born approximation the rate of scattering between them goes as its square. It isn't a mobility, and says nothing of scattering between other states. It's left out where the dopant mixes them strongly with further levels.", "known_error": "The masses missed our check against measured plasma energies: for 10 pairs of host and dopant, HSE06's median error was 32%, and the meta-GGAs' 19 to 34%. In HSE06, Mo in In₂O₃ got no mass, and counts as a miss. P in Ge was within 1%, Sn in In₂O₃ about 10% too light, C in GaAs 45% too heavy, and Nb in SrTiO₃ 65% too light. Two labs' masses for Al in ZnO themselves differ by a factor of 1.8. The rise of the absorption edge, or of the Fermi level over the valence edge, missed our check: for 10 donors in oxides and GaN, HSE06's was always above the measured one, by a median of 0.24 eV, or 82%, and the meta-GGAs' by 0.23 to 0.29 eV. It had the right order in 39 of the 41 pairs of one lab's samples that differ by over 0.05 eV. The gap's narrowing by carriers missed our check: for Si in β-Ga₂O₃ and Zn in GaAs, HSE06 gave only about 12% of that inferred from measurements, and the meta-GGAs about 5%. In our tests on F in ZnO and Al in Si, a cutoff of 620 eV with finer grids moved the meta-GGAs' change of gap, Fermi level and mass by at most 1%. For Al in 54 atoms of Si, a finer k-mesh moved HSE06's by 3%, 1% and under 1%. The array's shape matters. For 147 dopants in two shapes of cell, scaled to one concentration, r²SCAN's change of gap differed by a median of 0.012 eV (28% of it), and for one in ten by over 0.04 eV, or more than its own size. Between two shapes of cell, for 120 donors and acceptors in r²SCAN, the dopant's effect on the Fermi level differed by a median of 0.006 eV (2% of its depth), and for one in ten by over 0.04 eV (9%). Its effect on the mass differed by under 4% of the mass for nine in ten. ", "HSE06, a screened hybrid": {"k_mesh": "2×2×2, shifted off Γ", "spin": "It was run without spin.", "outcome": "Each dopant gives 1 free electron to the host's conduction band, or 6.1×10²⁰ cm⁻³.", "undoped_gap_eV": 1.393, "gap_change_eV": -0.077, "conduction_edge": {"shift_eV": -0.145, "weight_kept_percent": 96, "on_the_dopant_percent": 2.2}, "valence_edge": {"shift_eV": -0.067, "weight_kept_percent": 98, "on_the_dopant_percent": 1.2}, "free_electrons": {"with_the_dopant": {"fermi_level_above_the_conduction_edge_eV": 1.041, "fermi_level_above_the_valence_edge_eV": 2.357, "absorption_edge's_rise_eV": 1.042, "optical_mass_in_electron_masses": 0.272, "unscreened_plasma_energy_eV": 1.76}, "undoped_in_a_uniform_background": {"gap_change_eV": -0.034, "fermi_level_above_the_conduction_edge_eV": 0.99, "absorption_edge's_rise_eV": 1.034, "optical_mass_in_electron_masses": 0.264, "unscreened_plasma_energy_eV": 1.79}, "undoped_with_rigid_bands": {"fermi_level_above_the_conduction_edge_eV": 0.979, "absorption_edge's_rise_eV": 1.057, "optical_mass_in_electron_masses": 0.266, "unscreened_plasma_energy_eV": 1.78, "states_at_the_fermi_level_per_eV_cm3": 3.7e+21}}, "band_at_the_fermi_surface": {"slope_over_the_undoped_band's": 0.98, "at_each_pair_of_k_points": [0.99, 0.99, 0.99, 0.97], "with_only_the_seven_nearest_put_down_to_the_array": 0.98, "with_the_array's_own_slowing": 0.92, "weight_kept_percent": 97, "on_the_dopant_percent": 2.3, "mostly_in_its_shell": "s", "on_the_replaced_atom_when_undoped_percent": 1.3}, "scattering_potential_for_electrons_eV_ang3": 120.0, "notes": ["The dopant's effect on the Fermi level's depth is uncertain, as another method's note shows."]}, "r²SCAN, a meta-GGA": {"k_mesh": "6×6×6, shifted off Γ", "spin": "It was run without spin.", "outcome": "Each dopant gives 1 free electron to the host's conduction band, or 6.1×10²⁰ cm⁻³.", "gap_change_eV": -0.05, "conduction_edge": {"shift_eV": -0.115, "weight_kept_percent": 96, "on_the_dopant_percent": 2.0}, "valence_edge": {"shift_eV": -0.065, "weight_kept_percent": 98, "on_the_dopant_percent": 1.2}, "free_electrons": {"with_the_dopant": {"fermi_level_above_the_conduction_edge_eV": 0.963, "fermi_level_above_the_valence_edge_eV": 1.989, "absorption_edge's_rise_eV": 0.983, "optical_mass_in_electron_masses": 0.273, "unscreened_plasma_energy_eV": 1.76}, "undoped_in_a_uniform_background": {"gap_change_eV": -0.01, "fermi_level_above_the_conduction_edge_eV": 0.919, "absorption_edge's_rise_eV": 0.979, "optical_mass_in_electron_masses": 0.268, "unscreened_plasma_energy_eV": 1.78}, "undoped_with_rigid_bands": {"fermi_level_above_the_conduction_edge_eV": 0.92, "absorption_edge's_rise_eV": 0.99, "optical_mass_in_electron_masses": 0.269, "unscreened_plasma_energy_eV": 1.77, "states_at_the_fermi_level_per_eV_cm3": 3.7e+21}, "rigid_bands'_change_with_spin_orbit_coupling": {"fermi_level's_depth_eV": -0.003, "optical_mass_percent": 1}}, "band_at_the_fermi_surface": {"slope_over_the_undoped_band's": 0.99, "at_each_pair_of_k_points": [0.98, 0.99, 0.99, 0.99], "with_only_the_seven_nearest_put_down_to_the_array": 0.98, "with_the_array's_own_slowing": 0.96, "weight_kept_percent": 98, "on_the_dopant_percent": 2.0, "mostly_in_its_shell": "s", "on_the_replaced_atom_when_undoped_percent": 1.2}, "scattering_potential_for_electrons_eV_ang3": 110.0, "notes": ["The dopant's effect on the Fermi level's depth is uncertain. Against the uniform background it's +0.04 eV by the sampled k-points, but +0.01 eV by the two cells' own k-meshes, of a depth of 0.96 eV."]}, "TASK, a meta-GGA made for band gaps": {"k_mesh": "6×6×6, shifted off Γ", "spin": "It was run without spin.", "outcome": "Each dopant gives 1 free electron to the host's conduction band, or 6.1×10²⁰ cm⁻³.", "gap_change_eV": -0.07, "conduction_edge": {"shift_eV": -0.138, "weight_kept_percent": 92, "on_the_dopant_percent": 2.8}, "valence_edge": {"shift_eV": -0.067, "weight_kept_percent": 98, "on_the_dopant_percent": 1.1}, "free_electrons": {"with_the_dopant": {"fermi_level_above_the_conduction_edge_eV": 0.79, "fermi_level_above_the_valence_edge_eV": 2.534, "absorption_edge's_rise_eV": 0.787, "optical_mass_in_electron_masses": 0.273, "unscreened_plasma_energy_eV": 1.76}, "undoped_in_a_uniform_background": {"gap_change_eV": -0.022, "fermi_level_above_the_conduction_edge_eV": 0.738, "absorption_edge's_rise_eV": 0.783, "optical_mass_in_electron_masses": 0.279, "unscreened_plasma_energy_eV": 1.74}, "undoped_with_rigid_bands": {"fermi_level_above_the_conduction_edge_eV": 0.734, "absorption_edge's_rise_eV": 0.802, "optical_mass_in_electron_masses": 0.281, "unscreened_plasma_energy_eV": 1.74, "states_at_the_fermi_level_per_eV_cm3": 4e+21}}, "band_at_the_fermi_surface": {"slope_over_the_undoped_band's": 1.03, "with_only_the_seven_nearest_put_down_to_the_array": 1.03, "with_the_array's_own_slowing": 1.02, "weight_kept_percent": 96, "on_the_dopant_percent": 2.0, "mostly_in_its_shell": "s", "on_the_replaced_atom_when_undoped_percent": 1.4}, "scattering_potential_for_electrons_eV_ang3": 110.0, "notes": ["The dopant's effect on the Fermi level's depth is uncertain. Against the uniform background it's +0.05 eV by the sampled k-points, but +0.02 eV by the two cells' own k-meshes, of a depth of 0.79 eV."]}, "LAK, a meta-GGA made for gaps and bonding": {"k_mesh": "6×6×6, shifted off Γ", "spin": "It was run without spin.", "outcome": "Each dopant gives 1 free electron to the host's conduction band, or 6.1×10²⁰ cm⁻³.", "gap_change_eV": -0.064, "conduction_edge": {"shift_eV": -0.127, "weight_kept_percent": 94, "on_the_dopant_percent": 2.5}, "valence_edge": {"shift_eV": -0.063, "weight_kept_percent": 98, "on_the_dopant_percent": 1.1}, "free_electrons": {"with_the_dopant": {"fermi_level_above_the_conduction_edge_eV": 0.87, "fermi_level_above_the_valence_edge_eV": 2.405, "absorption_edge's_rise_eV": 0.874, "optical_mass_in_electron_masses": 0.3, "unscreened_plasma_energy_eV": 1.68}, "undoped_in_a_uniform_background": {"gap_change_eV": -0.005, "fermi_level_above_the_conduction_edge_eV": 0.817, "absorption_edge's_rise_eV": 0.879, "optical_mass_in_electron_masses": 0.29, "unscreened_plasma_energy_eV": 1.71}, "undoped_with_rigid_bands": {"fermi_level_above_the_conduction_edge_eV": 0.819, "absorption_edge's_rise_eV": 0.887, "optical_mass_in_electron_masses": 0.291, "unscreened_plasma_energy_eV": 1.7, "states_at_the_fermi_level_per_eV_cm3": 5.2e+21}}, "band_at_the_fermi_surface": {"slope_over_the_undoped_band's": 0.97, "at_each_pair_of_k_points": [0.94, 0.96, 0.97, 0.99], "with_only_the_seven_nearest_put_down_to_the_array": 0.97, "with_the_array's_own_slowing": 0.97, "weight_kept_percent": 97, "on_the_dopant_percent": 2.1, "mostly_in_its_shell": "s", "on_the_replaced_atom_when_undoped_percent": 1.3}, "scattering_potential_for_electrons_eV_ang3": 130.0, "notes": ["The dopant's effect on the Fermi level's depth is uncertain. Against the uniform background it's +0.05 eV by the sampled k-points, but +0.01 eV by the two cells' own k-meshes, of a depth of 0.87 eV."]}}, "run_times": ["PBEsol relaxation of a doped cell in VASP, 6 runs (64 atoms): 194 to 522 s each on 8 vCPUs (AMD EPYC, Intel Xeon).", "r²SCAN relaxation of a doped cell in VASP, 2 runs (64 atoms): 819 to 3,147 s each on 32 vCPUs (AMD EPYC, Intel Xeon).", "r²SCAN bands of the doped cell in VASP (64 atoms): 1,059 s on 32 vCPUs (AMD EPYC).", "r²SCAN stress of the doped cell in VASP (64 atoms): 905 s on 32 vCPUs (AMD EPYC).", "r²SCAN stress of the undoped cell in VASP (64 atoms): 1,333 s on 32 vCPUs (AMD EPYC).", "r²SCAN bands of the undoped cell in VASP (64 atoms): 1,110 s on 32 vCPUs (AMD EPYC).", "r²SCAN bands of the undoped cell with carriers in a uniform background in VASP (64 atoms): 1,107 s on 32 vCPUs (AMD EPYC).", "TASK bands of the doped cell in VASP (64 atoms): 1,085 s on 32 vCPUs (AMD EPYC).", "TASK bands of the undoped cell in VASP (64 atoms): 1,050 s on 32 vCPUs (AMD EPYC).", "TASK bands of the undoped cell with carriers in a uniform background in VASP (64 atoms): 1,310 s on 32 vCPUs (AMD EPYC).", "LAK bands of the doped cell in VASP (64 atoms): 1,266 s on 32 vCPUs (AMD EPYC).", "LAK bands of the undoped cell in VASP (64 atoms): 1,338 s on 32 vCPUs (AMD EPYC).", "LAK bands of the undoped cell with carriers in a uniform background in VASP (64 atoms): 945 s on 32 vCPUs (AMD EPYC).", "HSE06 bands of the doped cell in VASP (64 atoms): 7,798 s on 32 vCPUs (AMD EPYC).", "HSE06 bands of the undoped cell in VASP (64 atoms): 7,605 s on 32 vCPUs (AMD EPYC).", "HSE06 bands of the undoped cell with carriers in a uniform background in VASP (64 atoms): 8,389 s on 32 vCPUs (AMD EPYC)."]}